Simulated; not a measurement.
{"property": "capture of carriers at a defect's level", "host": "wurtzite AlN", "formula": "AlN", "space_group": "P6_3mc", "defect": "Hf on a site of Al next to Si on a site of Al", "symbol": "Hf_Al–Si_Al", "level": "(0/-1)", "method": "Every value is calculated by DFT, and not measured, in our plane-wave PAW DFT code. Each is under its method's name: the screened hybrid HSE06; DD-r²SCAN, which is r²SCAN with a share of 1/ε∞ = 0.236 of unscreened exact exchange; the middle-range hybrid HISS; or plain r²SCAN, whose gap is too narrow. The cell has 160 sites, on r²SCAN's lattice, with one mean-value k-point and smooth cutoffs centred on 480 eV (HSE06 and HISS) and 510 eV (DD-r²SCAN and r²SCAN). Each charge's start came from a search of many sites, shapes and spins in r²SCAN and HSE06, on an earlier build. HSE06 relaxed those starts. To find two states that a downhill path joins, one charge's structure is then given the other charge and relaxed. Each method relaxed both states at those spins, and followed each along the line through the minima, with closed shells kept unpolarised. Lower electronic states were searched for at both minima's structures, and not at the other points. The points take a looser SCF tolerance than the default, which moved a test's energy by under 0.2 meV. Where the carrier leaves its orbital on the defect, the difference of the two curves is extended as a straight line. Levels have Kumagai and Oba's correction (Phys. Rev. B 89, 195205), and count from that method's own band edges. The ions beyond the cell are added, as a second vibration that a point charge displaces, to the relaxation energies, Huang–Rhys factors, light, barriers and cross-sections. Cross-sections follow Alkauskas, Yan and Van de Walle (Phys. Rev. B 90, 075202), on each method's anharmonic curves. All take HSE06's electron–phonon coupling with the bands within 26 meV of the edge, uncorrected for the cell's charge, and a point charge's Sommerfeld factor at HSE06's harmonic mean mass. That analysis is by our own code. There is no spin–orbit coupling, dispersion term, vibrational entropy or narrowing of the gap by vibrations.", "lab_check": {"result": "This kind missed most of the marks that were set before it was compared with measurements. Only its levels passed. The figures are HSE06's, mostly for Si, Ge and GaN, and no gate oxide or silicon nitride was checked.", "levels": "Passed in HSE06 and DD-r²SCAN, and missed in the other two. 55 of 57 were found, and missed by 0.13 eV on average (10% of the gap), and by up to 0.67. DD-r²SCAN's missed by 0.13, HISS's by 0.18 and r²SCAN's by 0.28. Differences within a host missed by 0.14 eV, which is 90% of their mean size, though those over 0.2 eV had the right sign in 93% of pairs. The only three in oxides (Ga₂O₃ and ZnO) were all about 0.4 eV too shallow (34 to 71% of their depth). HSE06's gaps of GaN and AlN are 8% too narrow, and the other hybrids' 5 to 16% too wide. Oxides' gaps may be further off.", "relaxation_energies": "Missed. 20 were too large by 0.17 eV on average (53% of the measured mean), as an offset and not a factor, and the other hybrids' were larger still. In GaN about 0.07 eV of that comes from how the measured ones are defined. Changes within a host were good to 28%, and those over 0.1 eV had the right sign in 96% of pairs. Ten phonon energies were 37% too low, largely as they leave out the ions beyond the cell.", "light": "Missed. All 16 energies were too low, by 0.45 eV on average (17%; DD-r²SCAN's missed by 12% and HISS's by 11%) and by up to 1.3 in ZnO, though changes over 0.2 eV within a host all had the right sign. Ten widths in GaN were within 11% on average, but their order was unreliable.", "cross_sections": "Missed badly. 30 of 44 got a value. The 16 that release under three times their relaxation energy were off by a median factor of 10, and by up to 10⁵. The other 14 were off by a median factor of about 6,000, and by up to 10¹⁰ or more, nearly all too low, as were all 7 at attractive centres.", "barriers": "Missed. The cross-sections' own had a value for only 11, which missed by 0.02 eV on average, or as much as their size. Of the 16 classical barriers on the curves, 8 were under 0.1 eV, and the rest were 0.12 to 2.3 eV. So a high barrier or a small cross-section here doesn't show that the real capture is slow."}, "known_error": "A random sample, of 69 levels of 25 defects, was repeated in HSE06 in a cell about twice as large, at one k-point. In gaps over 2 eV the levels moved by 0.3% of the gap on average, the relaxation energies by 1.5% of their mean and the barriers by 5% of theirs. In narrower gaps those were 1.3%, 7% and 27%, the last mostly in a few cases. Cross-sections typically moved under twofold, but at worst by over 10⁵ (in Ge). By the later, fuller set of those repeats, about one in nine distances between the minima, and one in seven Huang–Rhys factors, moved by 10% or more. Searching 26 crossings in all coordinates changed their barriers by about 20% of their mean, and lowered 5 by over 0.1 eV. In a small cell, VASP's HSE06 repeated 172 sums of the two relaxation energies to 0.3% of their mean in the wider gaps, and to 0.5% in the narrower. In one more it ended in another electronic state, and was 55% higher. A barrier that rests on an extended curve is rough. Searching 61 defects again, with three times the random moves, found a lower state at 7 of their 183 stable charges (4%).", "definitions": "Q is the mass-weighted distance along the straight line from the higher charge's minimum (x = 0) to the lower's (x = 1). A charge's relaxation energy is its energy at the other's structure above its own minimum. Its phonon energy is from the cell's curvature along Q about that minimum, and its Huang–Rhys factor counts the phonons in its relaxation. A barrier on the curves is the least classical energy at which the two states meet, with the carrier at its band's edge. Tunnelling or a crossing off the line can make a real activation energy far lower, and a repulsive centre's field adds to it. Marcus's is (released − λ)²/4λ, for the mean relaxation energy λ, where the two are within twofold. A capture is inverted if it releases more than the final charge's relaxation energy. Light's energies are vertical ones, between the level and that band's edge. They're given where they lie in the gap and both charges keep the carrier on the defect, and don't show that it glows. A width is at half height, for a Gaussian. It takes one vibration along the line for all those in the cell, and so is narrower than they would give wherever soft and stiff ones both take part. A cross-section is for direct capture by many phonons alone, into one final structure, and is the coefficient over √(3kT/m), with the density-of-states mass. It leaves out capture through excited or hydrogen-like states, other vibrations, Auger capture and light, so a real one can be far larger. The carrier is taken to be in its band, though many oxides trap holes by themselves. A host's atom between the sites, with an empty site beside it, has sometimes just swung aside by about 1 Å, with its bonds whole. A small v is a vacancy.", "notes_with_values_in_HSE06_unless_they_name_another_method": ["Some of these results are doubtful; see the notes after them."], "band_gap_eV": {"HSE06": 5.59, "DD-r²SCAN": 6.65, "HISS": 6.62, "r²SCAN": 4.91}, "level_above_valence_band_eV": {"HSE06": 4.74, "DD-r²SCAN": 5.25, "HISS": 5.3, "r²SCAN": 4.13}, "distance_between_the_minima_u½Å": {"HSE06": 2.23, "DD-r²SCAN": 2.33, "HISS": 2.31, "r²SCAN": 2.21}, "longest_move_of_an_atom_Å": {"HSE06": 0.15, "DD-r²SCAN": 0.16, "HISS": 0.16, "r²SCAN": 0.15}, "part_of_each_relaxation_energy_from_ions_beyond_the_cell_eV": 0.2, "states": [{"charge": 0, "net_spin_μB": 0, "structure_in_HSE06": "One Hf lies on a 4-fold site of Al, with 4 N at 2.00 to 2.16 Å. One Si lies on a 4-fold site of Al, with 3 N at 1.82 to 1.84 Å. Those two atoms are 2.77 Å apart. Of the host's other atoms, these have drawn together: Al–N from 3.08 to 1.99 Å.", "relaxation_energy_eV": {"HSE06": 0.77, "DD-r²SCAN": 0.81, "HISS": 0.82, "r²SCAN": 0.76}, "phonon_energy_meV": {"HSE06": 31, "DD-r²SCAN": 30, "HISS": 31, "r²SCAN": 31}, "Huang_Rhys_factor": {"HSE06": 20.0, "DD-r²SCAN": 22.0, "HISS": 22.0, "r²SCAN": 20.0}}, {"charge": -1, "net_spin_μB": 1, "structure_in_HSE06": "One Hf lies 0.40 Å from a 4-fold site of Al, with 5 N at 2.00 to 2.92 Å and 1 Si at 2.58 Å. One Si lies on a 4-fold site of Al, with 3 N at 1.85 to 1.87 Å and 1 Hf at 2.58 Å. Those two atoms are 2.58 Å apart. Of the host's other atoms, these have drawn together: Al–N from 3.08 to 1.96 Å.", "relaxation_energy_eV": {"HSE06": 0.76, "DD-r²SCAN": 0.82, "HISS": 0.82, "r²SCAN": 0.76}, "phonon_energy_meV": {"HSE06": 32, "DD-r²SCAN": 32, "HISS": 32, "r²SCAN": 32}, "Huang_Rhys_factor": {"HSE06": 19.0, "DD-r²SCAN": 21.0, "HISS": 21.0, "r²SCAN": 19.0}}], "electron_capture": {"reaction": "Hf_Al–Si_Al(0) + e⁻ → Hf_Al–Si_Al(-1)", "centre": "neutral", "energy_released_eV": {"HSE06": 0.86, "DD-r²SCAN": 1.4, "HISS": 1.32, "r²SCAN": 0.77}, "barrier_on_the_curves_eV": {"HSE06": 0.0, "HISS": 0.08, "r²SCAN": 0.0}, "Marcus's_barrier_eV": {"HSE06": 0.0, "DD-r²SCAN": 0.11, "HISS": 0.08, "r²SCAN": 0.0}, "emitted_light_eV": {"HSE06": 0.09, "DD-r²SCAN": 0.58, "HISS": 0.5}, "absorbed_light_that_frees_the_carrier_eV": {"HSE06": 1.62, "DD-r²SCAN": 2.21, "HISS": 2.14, "r²SCAN": 1.53}, "doubts_on_the_cross_section": "The coupling along the line is very weak, as it is where symmetry forbids it, so other vibrations, or a band just past the edge, may carry the capture.", "direct_multiphonon_cross_section_at_300_K_cm²": {"HSE06": 1.2e-18, "DD-r²SCAN": 1.3e-19, "HISS": 2.3e-19, "r²SCAN": 1.2e-18}, "its_range_among_the_hybrids_in_decades": 1.0, "in_HSE06": {"coupling_eV_per_u½Å": 0.0004, "coupling_taken_at": "Hf_Al–Si_Al(-1)", "Sommerfeld_factor_at_300_K": 1.0, "coefficient_at_300_K_cm³_per_s": 2.6e-11, "cross_section_cm²": {"150 K": 1.8e-18, "450 K": 9.2e-19}, "its_activation_energy_near_300_K_eV": -0.02}}, "hole_capture": {"reaction": "Hf_Al–Si_Al(-1) + h⁺ → Hf_Al–Si_Al(0)", "centre": "attractive", "energy_released_eV": {"HSE06": 4.74, "DD-r²SCAN": 5.25, "HISS": 5.3, "r²SCAN": 4.13}, "barrier_on_the_curves_eV": {"HSE06": "over 2.5", "DD-r²SCAN": "over 2.5", "HISS": "over 2.5", "r²SCAN": "over 2.5"}, "Marcus's_barrier_eV": {"HSE06": "over 2.5", "DD-r²SCAN": "over 2.5", "HISS": "over 2.5", "r²SCAN": "over 2.5"}, "emitted_light_eV": {"HSE06": 3.97, "DD-r²SCAN": 4.44, "HISS": 4.48, "r²SCAN": 3.37}, "its_width_at_0_K_eV": {"HSE06": 0.47, "DD-r²SCAN": 0.48, "HISS": 0.48, "r²SCAN": 0.47}, "absorbed_light_that_frees_the_carrier_eV": {"HSE06": 5.5, "DD-r²SCAN": 6.06, "HISS": 6.12, "r²SCAN": 4.89}, "doubts_on_the_cross_section": "In HSE06 the capture releases over three times its relaxation energy, where one vibration gives far too little, and other routes usually take over. The coupling along the line is very weak, as it is where symmetry forbids it, so other vibrations, or a band just past the edge, may carry the capture. An attractive centre often captures much faster through its hydrogen-like states.", "direct_multiphonon_cross_section_at_300_K_cm²": {"HSE06": "under 1e-24", "DD-r²SCAN": "under 1e-24", "HISS": "under 1e-24", "r²SCAN": "under 1e-24"}, "in_HSE06": {"coupling_eV_per_u½Å": 0.0019, "coupling_taken_at": "Hf_Al–Si_Al(0)", "Sommerfeld_factor_at_300_K": 16.0}}, "agreement_between_methods": {"the_level_lies": {"in the gap's upper half": "HSE06, DD-r²SCAN, HISS and r²SCAN"}, "the_lower_barrier_on_the_curves_is": {"the electron's": "HSE06, DD-r²SCAN, HISS and r²SCAN"}, "the_electron's_capture_is": {"inverted": "HSE06, DD-r²SCAN, HISS and r²SCAN"}, "the_hole's_capture_is": {"inverted": "HSE06, DD-r²SCAN, HISS and r²SCAN"}, "range_of_λ_among_the_hybrids_as_percent_of_its_mean": 7}, "atoms_in_HSE06": {"orbital_that_takes_the_carrier": "By Löwdin's projections at x = 0.5 and one k-point, which can make like atoms differ, it has 50% on Hf1 (mostly d) and 11% on Si1 (mostly p), and 2% on the half of the atoms that is furthest from the defect.", "bonds_and_near_distances_that_change_most_Å_from_0_to_-1": ["Hf1–Si1 2.765 → 2.578", "N1–Hf1 3.078 → 2.924", "N7–Hf1 2.162 → 2.306", "N6–Hf1 2.060 → 2.114", "N5–Hf1 2.056 → 2.110", "Al1–N6 1.895 → 1.857"], "columns": "atom | place at x = 0, in Å from the defect's middle | move to x = 1, in Å | moments at x = 0 and 1, in μB | Bader charges likewise", "nearest_atoms": ["Hf1 | 0.62 -0.36 1.18 | -0.06 0.03 -0.14 | 0.00 0.37 | 2.32 2.07", "Si1 | -0.62 0.36 -1.18 | 0.00 0.00 0.04 | 0.00 0.13 | 1.81 1.56", "N1 | 0.83 -0.48 -1.89 | 0.02 -0.01 0.03 | 0.00 0.04 | -2.47 -2.48", "N2 | -2.20 -0.40 -1.74 | -0.02 0.01 -0.02 | 0.00 0.02 | -2.46 -2.47", "N3 | -0.76 2.11 -1.74 | -0.02 0.01 -0.02 | 0.00 0.02 | -2.46 -2.47", "N4 | -1.05 0.61 1.68 | -0.02 0.01 0.03 | 0.00 0.01 | -2.26 -2.29", "N5 | 2.41 0.53 0.69 | 0.05 0.00 0.02 | 0.00 0.03 | -2.31 -2.36", "N6 | 0.75 -2.36 0.69 | 0.03 -0.04 0.02 | 0.00 0.03 | -2.31 -2.36", "N7 | 0.81 -0.47 3.33 | -0.01 0.00 0.00 | 0.00 0.01 | -2.33 -2.37", "Al1 | 2.33 -3.17 1.35 | 0.01 0.00 0.01 | 0.00 0.01 | 2.48 2.48"]}, "curves_in_HSE06": {"columns": "x | Q in u½Å | the cell's energy in eV above its own minimum, of Hf_Al–Si_Al(0) | of Hf_Al–Si_Al(-1). Brackets mark a point that the curve leaves out, as one charge's electrons are changing their state there or before it, and a dash one that wasn't obtained.", "points": ["-2.14 | -4.78 | 2.612 | –", "-1.58 | -3.53 | 1.406 | –", "-1.04 | -2.32 | 0.602 | (2.113)", "-0.50 | -1.12 | 0.139 | 1.229", "0.00 | 0.00 | 0.000 | 0.563", "0.25 | 0.56 | 0.035 | 0.322", "0.50 | 1.11 | 0.140 | 0.145", "0.75 | 1.67 | 0.316 | 0.037", "1.00 | 2.23 | 0.566 | 0.000", "1.49 | 3.32 | 1.271 | 0.148", "1.97 | 4.40 | 2.282 | 0.614", "2.45 | 5.47 | 3.603 | 1.416", "2.94 | 6.56 | 5.307 | 2.619"]}, "host_crystal": {"primitive_cell_Å": ["3.1071 0.0000 0.0000", "-1.5536 2.6908 0.0000", "0.0000 0.0000 4.9789"], "supercell_matrix": [[-4, 0, 0], [1, -2, 2], [2, 5, 0]], "nearest_image_Å": 12.4, "means_over_directions_in_r²SCAN": {"optical_permittivity": 4.24, "static_permittivity": 8.23, "mean_longitudinal_optical_phonon_meV": 113}, "masses_of_one_band_and_valley_in_HSE06": {"electron": {"density_of_states": 0.3, "harmonic_mean": 0.3}, "hole": {"density_of_states": 1.6, "harmonic_mean": 0.64}}}, "notes_on_the_results": {"notes_with_values_in_HSE06_unless_they_name_another_method": ["This Hf_Al–Si_Al(0) lies 0.16 eV above the lowest that was found at that charge, and so is metastable. The level between the two charges' lowest states is at 4.90 eV from the valence band's edge."]}, "run_times": ["HSE06 relaxation and search for lower electronic states in our DFT code, 4 runs (160 atoms): 22 to 32 s each on one H100.", "HSE06 in our DFT code: both charges' relaxations, the points of both curves, and the searches for lower electronic states (160 atoms): 123 s on one H100.", "HSE06 relaxation of the perfect supercell, and band edges in the primitive cell, in our DFT code (160 atoms): 16 s on one H200.", "HSE06 electron–phonon couplings with the band edges in our DFT code (160 atoms): 81 s on one H100.", "DD-r²SCAN in our DFT code: both charges' relaxations, the points of both curves, and the searches for lower electronic states (160 atoms): 184 s on one H100.", "DD-r²SCAN relaxation of the perfect supercell, and band edges in the primitive cell, in our DFT code (160 atoms): 17 s on one H200.", "HISS in our DFT code: both charges' relaxations, the points of both curves, and the searches for lower electronic states (160 atoms): 214 s on one H100.", "HISS relaxation of the perfect supercell, and band edges in the primitive cell, in our DFT code (160 atoms): 34 s on one H200.", "r²SCAN in our DFT code: both charges' relaxations, the points of both curves, and the searches for lower electronic states (160 atoms): 479 s on 32 vCPUs (Intel Xeon 6975P-C).", "r²SCAN relaxation of the perfect supercell, and band edges in the primitive cell, in our DFT code (160 atoms): 12 s on one H200."]}